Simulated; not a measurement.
{"formula": "SrIrAs2", "space_group": "R-3m", "property": "Mössbauer parameters", "of": {"nucleus": "193Ir"}, "method": {"name": "r²SCAN", "program": "dft", "known_error": "These runs use's own PAW data, which differ from the ground state's."}, "notes": ["Spin–orbit coupling is left out, which can move the gradients at and beside Ir. In our tests it moved some heavy elements' by next to nothing, and Bi's in Bi₂Se₃ by over half."], "structure": {"cell": {"a": 4.104, "c": 17.393}, "sites": [["Sr", "3a", 0, 0, 0], ["Ir", "3b", 0, 0, 0.5], ["As", "6c", 0, 0, 0.2207]], "relaxed_in": "r²SCAN", "starting_structure": "a calculated one from the Alexandria database"}, "values": {"sites": {"Ir": {"isomer_shift_mm_per_s": -0.48, "quadrupole_splitting_mm_per_s": 1.5, "Vzz_1e21_V_per_m2": 9.71, "asymmetry": 0, "Vzz_axis": "along c"}}}, "ground_state": {"method": "r²SCAN", "program": "dft", "energy_above_hull_meV_per_atom": 99, "magnetic_order": "none"}, "notes_on_the_results": {"notes": ["The parameters are for atoms at rest. Velocities are for the γ ray of 73 keV. The splitting has the sign of eQVzz, for the ground level's tabulated quadrupole moment Q of +751 mb (Stone, IAEA, INDC(NDS)-0833, 2021).", "By Löwdin's projections in the DFT code, Ir's d orbitals hold 8.04 electrons, and dxy + dx²−y² − (dxz + dyz)/2 − dz² is −0.25, with z along the axis of Vzz. These counts move charge from anions to cations, so they compare only between sites with like neighbours, and to about 0.03 electron. A positive imbalance makes Vzz more positive, but uneven p orbitals, which aren't counted, often outweigh it.", "The isomer shift is against Ir metal, from the density at the nucleus by a straight line that is fitted to the measured shifts of 7 sites. So few sites make the known error itself unsure, and five of them are complex ions, which we calculated in salts of our own choice.", "The remaining notes are on the crystal's structure and ground state.", "Another structure of this formula, one from Alexandria in space group Cmcm, lies 45 meV per atom below the crystal."]}, "run_times": {"this_property": ["r²SCAN single point with electric field gradients (4 atoms, 12,544 k-points): 2.7 min on 4 vCPUs (Intel Xeon).", "r²SCAN single point with electric field gradients on a coarser k-mesh as a check (4 atoms, 5,324 k-points): 93 s on 4 vCPUs (Intel Xeon).", "r²SCAN single point (4 atoms, 2,560 k-points): 11 s on 4 vCPUs (AMD EPYC).", "Together these used 18 vCPU-minutes."]}}